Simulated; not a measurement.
{"formula": "LiCaNp2O8", "space_group": "Cm", "property": "electric field gradients and quadrupole couplings", "method": {"name": "r²SCAN+U (U = 1 eV on Np)", "program": "dft", "known_error": "In our tests on 74 crystals, none a known magnet or with a U, 83 quadrupole couplings lay typically 10% from the measured ones, but small ones can be far off, and in four salts with nearly degenerate d orbitals Fe's Mössbauer splittings were mostly 1.6 to 3 times too large."}, "notes": ["The gradients are for atoms at rest. Vzz is the tensor's principal value of largest size. A coupling is the size of eQVzz/h, for the isotope's tabulated quadrupole moment Q (Stone, IAEA, INDC(NDS)-0833, 2021). A site's number counts its element's sites in the structure's order.", "Spin–orbit coupling is left out, which can move the gradients at and beside Np. In our tests it moved some heavy elements' by next to nothing, and Bi's in Bi₂Se₃ by over half.", "The gradients are those of the magnetic state, whose order, uneven filling of the orbitals or slight distortion can give a site a gradient or an asymmetry that the structure's symmetry forbids. Where it makes a site's atoms differ, the largest is given. An NQR line leaves out the hyperfine field of that order, which would split it.", "The remaining notes are on the crystal's structure and ground state.", "The ground state's moments on neptunium are the spins alone, without the orbital moments that spin–orbit coupling brings. The real moments on neptunium, and their order, may be quite different, or they may vanish.", "With spin–orbit coupling a gap in r²SCAN+U is usually too narrow, so it needn't be nearer the real one than the gap without.", "r²SCAN+U can choose the wrong magnetic order, or give one to a crystal that really has none.", "With a U, an order of the f orbitals can distort a crystal far more than it really does."], "caution": "The crystal's structure or ground state is in some doubt; see the notes after the results.", "structure": {"cell": {"a": 7.085, "b": 6.678, "c": 6.958, "beta": 91.16}, "sites": [["Li", "2a", 0, 0, 0], ["Ca", "2a", 0.0176, 0, 0.5036], ["Np", "2a", 0.5153, 0, 0.2478], ["Np", "2a", 0.5172, 0, 0.7576], ["O", "2a", 0.3372, 0, 0.0188], ["O", "2a", 0.3386, 0, 0.5025], ["O", "2a", 0.6942, 0, 0.4871], ["O", "2a", 0.6967, 0, 0.0042], ["O", "4b", 0.0154, 0.2214, 0.2442], ["O", "4b", 0.0159, 0.2203, 0.7619]], "relaxed_in": "r²SCAN+U (U = 1 eV on Np)", "starting_structure": "a calculated one from the Alexandria database"}, "values": {"sites": {"Li": {"Vzz_1e21_V_per_m2": -0.046, "asymmetry": 0.74, "Vzz_axis": "along a (towards a neighbouring O)", "isotope": "7Li", "quadrupole_coupling_size_MHz": 0.045, "highest_NQR_line_MHz": 0.024}, "Ca": {"Vzz_1e21_V_per_m2": 2.2, "asymmetry": 0.59, "isotope": "43Ca", "quadrupole_coupling_size_MHz": 2.17, "highest_NQR_line_MHz": 0.448}, "Np1": {"Vzz_1e21_V_per_m2": null}, "Np2": {"Vzz_1e21_V_per_m2": null}, "O1": {"Vzz_1e21_V_per_m2": -5.31, "asymmetry": 0.39, "isotope": "17O", "quadrupole_coupling_size_MHz": 3.29, "highest_NQR_line_MHz": 0.959}, "O2": {"Vzz_1e21_V_per_m2": -4.08, "asymmetry": 0.58, "isotope": "17O", "quadrupole_coupling_size_MHz": 2.52, "highest_NQR_line_MHz": 0.717}, "O3": {"Vzz_1e21_V_per_m2": -4.33, "asymmetry": 0.73, "isotope": "17O", "quadrupole_coupling_size_MHz": 2.68, "highest_NQR_line_MHz": 0.742}, "O4": {"Vzz_1e21_V_per_m2": -5.34, "asymmetry": 0.14, "isotope": "17O", "quadrupole_coupling_size_MHz": 3.3, "highest_NQR_line_MHz": 0.988}, "O5": {"Vzz_1e21_V_per_m2": 4.81, "asymmetry": 0.36, "isotope": "17O", "quadrupole_coupling_size_MHz": 2.98, "highest_NQR_line_MHz": 0.871}, "O6": {"Vzz_1e21_V_per_m2": 4.01, "asymmetry": 0.4, "isotope": "17O", "quadrupole_coupling_size_MHz": 2.48, "highest_NQR_line_MHz": 0.722}}}, "ground_state": {"method": "r²SCAN+U", "program": "dft", "energy_above_hull_meV_per_atom": 67, "magnetic_order": "ferromagnetic", "kind_of_order_is_decided_in_this_method": false}, "notes_on_the_results": {"notes": ["In 10²¹ V/m², Vzz comes out as −113 (asymmetry 0.27) at Np1 and −93.9 (asymmetry 0.03) at Np2. That isn't given as a value, since the f shell may be partly filled, and this calculation can't be relied on for which of its orbitals are filled.", "The remaining notes are on the crystal's structure and ground state.", "The crystal's relaxation began in space group C2/m with 12 atoms in the primitive cell, and didn't keep that symmetry.", "The magnetic order is undecided, since the lowest states are too close to rank with confidence.", "The electrons with a U may settle in several states, and this is the lowest that a search found in this cell."]}, "run_times": {"this_property": ["r²SCAN+U single point with electric field gradients (12 atoms, 256 k-points, spin-polarised): 97 s on 16 vCPUs (Intel Xeon)."]}}